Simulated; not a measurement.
{"formula": "BiMnIn2S6", "space_group": "P2_1/m", "property": "band gap and magnetic moments under pressure", "method": {"name": "r²SCAN+rVV10, from cells of slightly less and more volume with the shape and atoms relaxed, at 0 K", "program": "dft", "known_error": "In our tests of r²SCAN on nine mostly stiff crystals without moments, the gap's dE/d ln V was on average 1.0 eV from the measured one and its dE/dP 7 meV per GPa, though a soft crystal's error per GPa can be many times that, and those tests say nothing of a magnet's slopes."}, "notes": ["Its molecules, chains or layers are only weakly bound to one another, so the modulus, and any slope per GPa, is rough.", "The slopes leave out spin–orbit coupling, which can change them.", "The remaining notes are on the crystal's structure and ground state.", "Without a U, the gap in r²SCAN+rVV10 of a compound with moments on an open d shell can be several times too narrow.", "r²SCAN+rVV10 can choose the wrong magnetic order, or give one to a crystal that really has none."], "caution": "The crystal's structure or ground state is in some doubt; see the notes after the results.", "values": {"gap_slope_with_pressure_meV_per_GPa": -54.7, "gap_slope_with_log_volume_eV": 1.94, "least_direct_gap_slope_with_log_volume_eV": 1.68, "log_moment_slope_with_log_volume": 0.22, "hydrostatic_bulk_modulus_GPa": 35.5}, "structure": {"cell": {"a": 11.212, "b": 3.866, "c": 12.37, "beta": 115.11}, "sites": [["Bi", "2e", 0.0992, 0.25, 0.3932], ["Mn", "2e", 0.608, 0.25, 0.8933], ["In", "2e", 0.2274, 0.25, 0.7696], ["In", "2e", 0.4603, 0.25, 0.3618], ["S", "2e", -0.0011, 0.25, 0.7709], ["S", "2e", 0.2973, 0.25, 0.1325], ["S", "2e", 0.4299, 0.25, 0.7087], ["S", "2e", 0.6534, 0.25, 0.5748], ["S", "2e", 0.6568, 0.25, 0.0903], ["S", "2e", 0.8666, 0.25, 0.4]], "relaxed_in": "r²SCAN+rVV10", "starting_structure": "a calculated one from the Open Quantum Materials Database"}, "ground_state": {"method": "r²SCAN+rVV10", "program": "dft", "energy_above_hull_meV_per_atom": 84, "band_gap_eV": 0.72, "band_gap_with_spin_orbit_eV": 0.72, "magnetic_order": "antiferromagnetic"}, "notes_on_the_results": {"notes": ["With 2% less and more volume (steps of 0.02 in ln V), and the shape and atoms relaxed, in the same magnetic order, the pressure changes by +0.75 and −0.67 GPa, which is a bulk modulus of 35.5 GPa. Each 1% of volume changes a by 0.51%, b by 0.24% and c by 0.33%, and the angles too.", "The r²SCAN+rVV10 gap changes by −41 meV when squeezed and by +36 meV when stretched, so dE/d ln V is 1.94 eV and dE/dP is −54.7 meV per GPa.", "The least direct gap changes by −35 meV when squeezed and by +32 meV when stretched, so its dE/d ln V is 1.68 eV and its dE/dP is −47.4 meV per GPa.", "The integral of the spin density's size, which is 0.43 μB per atom, changes by −0.44% when squeezed and by +0.43% when stretched, so d ln m/d ln V is 0.22.", "The remaining notes are on the crystal's structure and ground state.", "The crystal's relaxation moved far from the starting structure.", "The ground state's band edges weren't searched for again with spin–orbit coupling, so its gap with that may be too wide."]}, "run_times": {"this_property": ["r²SCAN+rVV10 relaxation in a fixed cell, 11 runs (40 atoms, 45 k-points, spin-polarised): from 1.7 min (1 step) to 7.3 min (4 steps) on 16 vCPUs, summing to 50 min.", "r²SCAN+rVV10 single point with band energies, 3 runs (40 atoms, 45 k-points, bands at 30 k-points, spin-polarised): 66 to 86 s each on 16 vCPUs (AMD EPYC), summing to 3.9 min.", "Together these used 14 vCPU-hours."]}}